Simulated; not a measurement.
{"formula": "MnPtSb", "space_group": "F-43m", "property": "Raman spectrum", "method": {"name": "harmonic modes at Γ, from force constants by displacements in r²SCAN", "program": "The DFT code, with our own scripts for the modes and their symmetries", "known_error": "In our tests on 8 metals, half of 23 measured Raman lines were met within 2.1%, but three were 13 to 15% off."}, "notes": ["Only a few kinds of bond are examined in naming a mode's motion, so it may also stretch others.", "The lines' areas aren't calculated.", "Scattering by magnons is left out.", "The k-points can move a metal's low modes far: in our tests a denser mesh raised one by half in one metal, and made a large imaginary one real in another.", "The values leave out spin–orbit coupling.", "The remaining notes are on the crystal's structure and ground state.", "r²SCAN can give a metal moments that are too large, or that the real one lacks, and can choose the wrong order.", "r²SCAN's large moments on Mn made several metals' volumes over 5% too large in our tests."], "caution": "Some of these results are doubtful; see the notes after them.", "values": {"lines_allowed_by_symmetry": 2, "strongest_line_cm-1": null, "strongest_line_percent_of_area": null, "strongest_line_efficiency_1e-9_per_cm_per_sr": null, "total_efficiency_1e-9_per_cm_per_sr": null, "lines": [{"frequency_cm-1": 162, "symmetry": "T2", "kinetic_energy_and_motion": "Sb 67%, Pt 25%; stretches Pt–Sb"}, {"frequency_cm-1": 177, "symmetry": "T2", "kinetic_energy_and_motion": "Mn 78%, Pt 22%"}], "optical_modes_by_where_symmetry_allows_them": {"Raman and infrared": "2T2"}}, "structure": {"cell": {"a": 6.213}, "sites": [["Mn", "4a", 0, 0, 0], ["Pt", "4c", 0.25, 0.25, 0.25], ["Sb", "4b", 0.5, 0.5, 0.5]], "relaxed_in": "r²SCAN", "starting_structure": "a measured one from the Crystallography Open Database"}, "ground_state": {"method": "r²SCAN", "program": "dft", "energy_above_hull_meV_per_atom": 0, "magnetic_order": "ferromagnetic"}, "notes_on_the_results": {"notes": ["In r²SCAN the crystal has no gap, so any laser would be in resonance.", "A separate calculation of its harmonic spectrum, by frozen waves, found no imaginary mode at its own wavevectors.", "The remaining notes are on the crystal's structure and ground state.", "Learned potentials relaxed some other structures of this formula and put them higher, and DFT didn't calculate them, so one may still be lower."]}, "run_times": {"this_property": ["r²SCAN finite-difference Γ-point phonons with their ground state (3 atoms, 15×15×15 k-mesh, spin-polarised): 98 s on 16 vCPUs (AMD EPYC)."]}}